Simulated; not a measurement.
{"formula": "AuRhSe2", "space_group": "R-3m", "property": "dielectric response", "method": {"name": "r²SCAN perturbation theory, at 0 K", "program": "dft", "known_error": "In our tests against measurements, in r²SCAN, electronic permittivities over 5, in transition metals' compounds, were typically 16% too high (12 crystals), and static ones under 20 in those compounds were 13% off (10, mostly measured at room temperature)."}, "notes": ["In our tests on crystals that have gaps under 1.5 eV and no Pb or Bi, the electronic permittivity was up to 40% off.", "The indices and the reflectance, at normal incidence, hold well below the gap and above the vibrations, and the polarisability is by Clausius and Mossotti's relation. A single permittivity is a mean over directions, and the single index and the reflectance follow from the mean electronic permittivity. The principal indices are listed lowest first, and the birefringence is their spread.", "Tensors have x along a and y in the plane of a and b, and a Born tensor is that of the atom at its site's listed position, with a row for each direction of the field.", "The listed frequencies are harmonic, at Γ and transverse, with each degenerate set given once. Stability away from Γ wasn't calculated.", "The remaining notes are on the crystal's structure and ground state.", "With spin–orbit coupling a gap in r²SCAN is usually too narrow, so it needn't be nearer the real one than the gap without."], "caution": "Some of these results are doubtful; see the notes after them.", "values": {"static_permittivity": 14.6, "electronic_permittivity": 13.8, "ionic_permittivity": 0.82, "refractive_index": 3.71, "principal_refractive_indices": [3.615, 3.615, 3.904], "birefringence": 0.29, "reflectance_below_the_gap": 0.331, "electronic_polarisability_Å3_per_formula_unit": 17.0, "static_permittivity_tensor": [[14.1, 0, 0], [0, 14.1, 0], [0, 0, 15.6]], "electronic_permittivity_tensor": [[13.1, 0, 0], [0, 13.1, 0], [0, 0, 15.2]], "born_charges_e": [{"site": "Au", "mean": -0.41, "tensor": [[-0.96, 0, 0], [0, -0.96, 0], [0, 0, 0.69]]}, {"site": "Rh", "mean": -0.14, "tensor": [[0.47, 0, 0], [0, 0.47, 0], [0, 0, -1.37]]}, {"site": "Se", "mean": 0.28, "tensor": [[0.25, 0, 0], [0, 0.25, 0], [0, 0, 0.34]]}], "infrared_active_frequencies_cm-1": [66, 167, 282, 285], "permittivity_that_each_adds": [0.71, 0.09, 0.0, 0.02], "other_optical_frequencies_cm-1": [180, 265], "highest_polar_longitudinal_frequency_cm-1": 286}, "structure": {"cell": {"a": 3.721, "c": 21.993}, "sites": [["Au", "3a", 0, 0, 0], ["Rh", "3b", 0, 0, 0.5], ["Se", "6c", 0, 0, 0.11]], "relaxed_in": "r²SCAN", "starting_structure": "a calculated one from the Alexandria database"}, "ground_state": {"method": "r²SCAN", "program": "dft", "energy_above_hull_meV_per_atom": 15, "magnetic_order": "none"}, "notes_on_the_results": {"notes": ["The k-mesh may be coarse for the vibrations. It wasn't refined further, since a small error in their forces would change the static permittivity by under 4%.", "The least direct gap is only 1.13 eV in r²SCAN, whose gaps are usually too narrow, so the electronic permittivity and the figures that grow with it may be too large. In our tests r²SCAN's ε∞ was 7% above measurement in GaAs, but 29% in Cu₂O, whose band edge has d states.", "Of the 0.82 that the ions add to the mean permittivity, 0.71 comes from the vibration at 66 cm⁻¹ (kinetic energy 57% Au, 22% Rh and 21% Se) and 0.09 from that at 167 cm⁻¹ (50% Rh and 46% Au). The polar vibrations' mean frequency, weighted by what each adds and taken over inverse squares, is 71 cm⁻¹.", "The lowest optical vibration's kinetic energy is 57% Au, 22% Rh and 21% Se, and the highest one's 62% Se, 27% Rh and 11% Au.", "Spin–orbit coupling more than halves the gap in r²SCAN, so these values, which leave it out, may be far off.", "The structure's symmetry forbids piezoelectricity.", "The remaining notes are on the crystal's structure and ground state.", "In r²SCAN, a gap as narrow as this crystal's is often half the real one, or less."]}, "run_times": {"this_property": ["r²SCAN DFPT Γ-point phonons, permittivity and Born charges with their ground state (4 atoms, 338 k-points, further k-points of its own for the field's response): 22 s on 16 vCPUs (Intel Xeon)."]}}